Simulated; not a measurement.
{"formula": "Ba3OSe2", "space_group": "C2/c", "property": "lattice thermal conductivity", "of": {"temperature_K": 300}, "method": {"name": "the phonons' Boltzmann equation with three-phonon, four-phonon and isotope scattering, and wave-like tunnelling between branches, on forces from r²SCAN+rVV10", "program": "The DFT code, phono3py 4.13 and FourPhonon 1.3, with our own scripts for the force constants", "known_error": "In our test of r²SCAN near 300 K on 7 crystals with such strongly damped phonons, it was typically a factor of 1.4 from the measured value, and mostly too low."}, "notes": ["The crystal is taken as perfectly ordered, and any mixing of its elements on one kind of site, as in a solid solution, would usually lower the conductivity, and greatly if their masses differ widely.", "The conductivity is a mean over directions, for the perfect lattice as it is at 0 K, whether or not that survives to this temperature.", "The force constants were fitted to the forces in 70 randomly displaced supercells, with Born charges found by perturbation theory with r²SCAN.", "The strongest bonds set the cubic forces' share, which says little of a loosely held atom.", "The carriers' medians are weighted by the heat that each mode carries, and that of the free path needn't be the product of the other two. These medians follow whichever modes still carry the heat, so more scattering can raise them.", "Branches are counted from the lowest at each wavevector.", "The phonons' mesh has 270 wavevectors, and a listed mode's share of the heat is that of all its equivalent wavevectors together. The modes nearest Γ also stand for the longer waves that the mesh misses, so their shares, and those of the lowest frequencies, depend on the mesh. The four-phonon rates are sampled at random, so the lifetime and share of a mode that is scattered mostly that way can be far off.", "Tunnelling between branches is in the conductivity, and is left out of the shares of the heat and of the medians.", "An element's sites are numbered in the order in which the structure lists them.", "Wavevectors q are in the reciprocal axes of the conventional cell.", "The remaining notes are on the crystal's structure and ground state.", "The gap in r²SCAN+rVV10 is typically 20 to 30% too narrow, by our tests."], "caution": "Some of these results are doubtful; see the notes after them.", "values": {"conductivity_W_per_m_K": 0.62, "conductivity_by_axis_W_per_m_K": {"a": 0.57, "b": 0.62, "c": 0.67}, "isotopically_pure_conductivity_W_per_m_K": 0.62, "conductivity_in_100_nm_grains_W_per_m_K": 0.54, "conductivity_by_axis_within_one_100_nm_grain_W_per_m_K": {"a": 0.5, "b": 0.52, "c": 0.6}, "frequency_below_which_heat_is_carried_in_100_nm_grains_cm-1": {"50%": 35, "90%": 271}, "percent_of_heat_by_the_lowest_three_branches_in_100_nm_grains": 43, "lattice_thermal_diffusivity_mm2_per_s": 0.51, "isochoric_heat_capacity_MJ_per_m3_K": 1.22, "heat_carriers": {"median_free_path_nm": 12, "median_speed_km_per_s": 1.6, "median_lifetime_ps": 5.9, "percent_of_heat_capacity_that_carries_half_the_heat": 0.49}, "frequency_below_which_heat_is_carried_cm-1": {"50%": 25, "90%": 257}, "percent_of_heat_by_frequency_cm-1": {"0 to 50": 68, "50 to 100": 14, "100 to 150": 5, "150 to 200": 2, "200 to 250": 0, "250 to 300": 6, "300 to 350": 3, "over 350": 2}, "percent_of_heat_by_branch": {"1": 18, "2": 24, "3": 12, "4": 4, "5": 3, "6": 2, "7 to 72": 38}, "modes_that_carry_the_most_heat": [{"branch": 3, "at": "q = (0, 1/5, 0)", "equivalent_wavevectors": 2, "frequency_cm-1": 18, "speed_km_per_s": 3.7, "lifetime_ps": 28, "percent_of_heat": 5.3}, {"branch": 2, "at": "q = (1/9, 0, 0)", "equivalent_wavevectors": 2, "frequency_cm-1": 10, "speed_km_per_s": 1.9, "lifetime_ps": 65, "percent_of_heat": 3.9}, {"branch": 2, "at": "q = (0, 1/5, 1/3)", "equivalent_wavevectors": 4, "frequency_cm-1": 17, "speed_km_per_s": 2.0, "lifetime_ps": 26, "percent_of_heat": 3.6}, {"branch": 1, "at": "q = (0, 1/5, 0)", "equivalent_wavevectors": 2, "frequency_cm-1": 8, "speed_km_per_s": 1.6, "lifetime_ps": 86, "percent_of_heat": 3.1}, {"branch": 1, "at": "q = (0, 0, 1/3)", "equivalent_wavevectors": 2, "frequency_cm-1": 12, "speed_km_per_s": 1.7, "lifetime_ps": 39, "percent_of_heat": 2.9}, {"branch": 3, "at": "q = (1/9, 1/5, 0)", "equivalent_wavevectors": 4, "frequency_cm-1": 23, "speed_km_per_s": 3.0, "lifetime_ps": 9.5, "percent_of_heat": 2.5}, {"branch": 2, "at": "q = (0, 1/5, 0)", "equivalent_wavevectors": 2, "frequency_cm-1": 10, "speed_km_per_s": 2.1, "lifetime_ps": 39, "percent_of_heat": 2.4}, {"branch": 1, "at": "q = (0, 1/5, 1/3)", "equivalent_wavevectors": 4, "frequency_cm-1": 14, "speed_km_per_s": 1.6, "lifetime_ps": 23, "percent_of_heat": 2.3}], "heat_capacity_weighted_anharmonic_linewidth_percent_of_frequency": 5.7, "cubic_forces_at_classical_thermal_displacements_percent_of_harmonic": 21, "four_phonon_percent_of_heat_carrying_phonons_scattering": 15, "tunnelling_percent_of_conductivity": 37}, "structure": {"cell": {"a": 7.007, "b": 14.212, "c": 15.691, "beta": 94.71}, "sites": [["Ba", "4e", 0, 0.0137, 0.25], ["Ba", "4e", 0, 0.4003, 0.25], ["Ba", "8f", 0.185, 0.3245, 0.8684], ["Ba", "8f", 0.2363, 0.0975, 0.5318], ["O", "8f", 0.2224, 0.4958, 0.8416], ["Se", "8f", 0.2203, 0.2069, 0.3427], ["Se", "8f", 0.241, 0.1019, 0.9273]], "relaxed_in": "r²SCAN+rVV10", "starting_structure": "a calculated one from the Alexandria database"}, "ground_state": {"method": "r²SCAN+rVV10", "program": "dft", "energy_above_hull_meV_per_atom": 71, "magnetic_order": "none"}, "notes_on_the_results": {"notes": ["The conductivity would be 12% higher without four-phonon scattering, and unchanged in the relaxation-time approximation.", "Our own correction for the longest sound waves, which phono3py's mesh samples poorly, gives 10% of the conductivity.", "The grains' walls are taken to scatter every phonon. The conductivity in grains includes 0.23 W/(m K) of tunnelling, which was calculated again with the walls' scattering added to the modes' widths. The values by axis within one grain include tunnelling.", "Tunnelling isn't calculated again for the mean values without four-phonon scattering and with one isotope of each element, but is held at 0.23 W/(m K).", "By the fitted force constants, the lowest optical mode at Γ is 27 cm⁻¹, moving the atoms mostly along a, with 79% of its kinetic energy on Ba (34% on Ba1 and 33% on Ba2) and 19% on Se (10% on Se2); and the lowest mode of the waves that double the cell, at q = (0, 0, 1/2), is 18 cm⁻¹, moving the atoms mostly along a, with 71% of its kinetic energy on Ba (20% on Ba3 and 18% on Ba4) and 26% on Se (14% on Se2 and 12% on Se1). Under 40 cm⁻¹ the fit can be off by tens of cm⁻¹, and can hide a weak instability. A mode can be low because its atoms are heavy, so these shares needn't show which atom is held most loosely.", "At 300 K its phonons are strongly damped. Heat then also shifts their frequencies, which is left out, and can change the value by a third or more.", "A separate calculation of its harmonic spectrum, by frozen waves, found no imaginary mode at its own wavevectors."]}, "run_times": {"this_property": ["Drawing of randomly displaced supercells: 2 s on 4 vCPUs (AMD EPYC).", "r²SCAN+rVV10 single point, 74 runs: from 12 s (72 atoms, 1 k-point) to 2.3 min (72 atoms, 2 k-points) on 16 vCPUs, summing to 44 min.", "r²SCAN DFPT permittivity and Born charges with their ground state (24 atoms, 24 k-points, further k-points of its own for the field's response): 71 s on 16 vCPUs (Intel Xeon).", "phono3py and FourPhonon, phonon Boltzmann transport with three-phonon scattering and randomly sampled four-phonon processes, after a fit of force constants to given forces (24 atoms, 270 three-phonon q-points): 8.2 min on 16 vCPUs (AMD EPYC).", "Together these used 14 vCPU-hours."]}}